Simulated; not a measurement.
{"material": "amorphous SiO₂/largely crystalline HfO₂ with an oxide layer of 75% Th and 25% B", "family": "dipole layers between amorphous silica and largely crystalline hafnia", "design": {"dopant": "B", "codopant": "Th", "share": 75}, "added_cations_1e14_per_cm2": {"B": 1.81, "Th": 5.44}, "method": "Learned potentials made this structure. NEP89 quenched the two films, and PET-MAD relaxed them, and then, with every mass set to 25 u, melted the middle of the stack at 5000 K, held it at 3200 K for 4.5 ps, cooled it to 1400 K in 9 ps and then to 100 K, and relaxed it. r²SCAN at 500 eV (PAW, Γ point, dipole correction) then relaxed it for up to 12 steps, towards 0.12 eV/Å. Atoms tagged 0 stayed where the potentials put them, and those tagged 2 moved as one body. The undoped stacks' and crystalline oxides' values were calculated beforehand in the DFT code, with the same PAW files. A threshold shift is the vacuum step of a blank, which is the same stack with a layer of HfO₂, less this stack's.", "check_against_measurements": "This method missed its check: for six elements, differences between mean shifts were 0.32 V off, where 0.25 was allowed and predicting no change gives 0.44. That supports a large change's direction, and not its size. The other quantities are unchecked. No measured shift was compared for B. No measured shift was compared for Th.", "limits": "There is no silicon channel, gate metal or fixed charge, and the layer was put at the interface by hand. The potentials have no explicit long-range electrostatics. PET-MAD's energies favour large dipoles more than r²SCAN's do, so it probably exaggerates differences between layers. The slab's free faces can set its gap. The melt's height is fixed by an assumed volume for each oxide, which the added thickness mostly repeats.", "note": "This is one small glass. Its step scatters from glass to glass by 0.6 to 1.2 V, depending on the layer, so only the mean of many is a prediction. A state's shares are as the DFT code divides it among the atoms, and another division would give other shares.", "zero_of_the_shifts": "The blank only adds HfO₂ to HfO₂, which should shift nothing, yet its vacuum step lies 0.26 ± 0.05 V from that of the stack with no layer, for an unknown cause. So the zero of these shifts is unsure by about that much, and those from the blank were mostly more negative than the measured ones.", "threshold_shift_of_all_cells_V": {"mean": -0.376, "standard_error": 0.064, "cells": 128, "mean_from_the_stack_with_no_layer": -0.111}, "r2SCAN": {"vacuum_step_hafnia_less_silica_eV": -1.162, "slab_gap_eV": 4.286, "highest_filled_state_shares": {"Si": 0.0, "O": 0.95, "Hf": 0.02, "Th": 0.02, "B": 0.0}, "lowest_empty_state_shares": {"Si": 0.0, "O": 0.41, "Hf": 0.52, "Th": 0.07, "B": 0.0}, "threshold_shift_V": -0.454, "largest_force_left_eV_per_angstrom": 0.451, "dopants": {"B": {"effective_coordination_number": 2.95, "oxygen_bond_angstrom": 1.378, "share_of_its_oxygens_on_Si": 0.17, "share_of_its_oxygens_on_Hf": 0.5}, "Th": {"effective_coordination_number": 5.1, "oxygen_bond_angstrom": 2.308, "share_of_its_oxygens_on_Si": 0.21, "share_of_its_oxygens_on_Hf": 0.71}}, "Si_O_Si_bridges": 44, "oxygens_on_one_Si": 8, "O_O_bonds": 0}, "structure_from_the_learned_potentials": {"cell_angstrom": [10.5, 10.5, 29.0], "elements": "Si O Si O O O O O O Si O O O O Si Si O Si O Si O O O O Si O Si Si O O Si O O Si Si Si O O O Si O Si O O O Si Si Si Si O O O O O O O O O O O Si Si O O Si O O Si O O O O Hf O O O O O O O O O O O Hf Hf Hf O Hf O O O O O Hf Hf O O Hf O Hf O O O Hf O O O O Hf Hf O O Hf O O O O Hf Hf O O Hf Hf O O Hf O O Hf O O O Hf Hf O O O Hf O Hf O Hf O Th O O B O O O Th B O O O O Th Th Th O O O O O Th O", "tags": "11101010110010101110000110000110000010011010110111100110111000100001110011112122211211121222111221212222121122212221211121121112211112211221222211111111111111111111111", "positions_angstrom": [[6.324, 9.755, 10.73], [0.015, 0.8, 10.114], [2.966, 7.926, 11.785], [9.895, 1.526, 6.076], [6.242, 2.415, 12.078], [2.95, 8.216, 5.353], [6.803, 9.59, 12.268], [3.954, 6.67, 8.778], [8.769, 1.623, 11.821], [10.127, 0.74, 11.698], [7.539, 0.433, 5.307], [5.524, 9.154, 5.278], [1.411, 7.231, 11.721], [8.316, 4.594, 7.719], [7.012, 9.895, 13.869], [4.426, 3.384, 8.601], [3.586, 1.806, 12.244], [7.258, 4.331, 8.904], [1.849, 2.573, 10.399], [0.412, 2.685, 6.618], [1.203, 8.597, 7.265], [1.874, 0.763, 8.243], [1.94, 2.366, 6.202], [7.432, 5.573, 9.938], [8.123, 5.669, 11.409], [10.326, 4.081, 6.053], [7.068, 9.426, 5.748], [8.041, 10.284, 8.348], [0.317, 2.795, 8.247], [5.68, 8.518, 9.886], [2.067, 2.41, 12.023], [9.375, 7.399, 7.299], [2.1, 6.208, 6.848], [9.219, 7.242, 5.681], [4.06, 9.236, 6.008], [2.875, 1.327, 7.053], [0.882, 1.409, 12.51], [3.12, 4.274, 8.273], [8.546, 5.795, 5.356], [7.726, 2.762, 11.434], [7.203, 6.482, 12.421], [1.636, 7.568, 6.075], [7.59, 8.456, 14.533], [5.764, 4.244, 8.248], [7.553, 3.008, 9.832], [4.894, 1.894, 11.296], [8.265, 1.59, 6.184], [4.285, 8.232, 9.078], [0.514, 6.784, 10.421], [4.575, 2.983, 10.151], [7.657, 10.163, 9.894], [0.289, 7.352, 5.148], [3.415, 0.221, 6.009], [9.676, 6.235, 11.212], [3.18, 8.556, 10.266], [9.588, 9.929, 8.012], [8.223, 4.166, 12.064], [5.224, 0.448, 10.662], [9.914, 9.748, 12.231], [7.849, 1.303, 7.763], [10.303, 8.498, 8.062], [2.657, 5.803, 8.322], [1.432, 5.895, 9.43], [7.112, 9.356, 7.38], [8.732, 4.411, 6.175], [4.313, 8.902, 7.559], [8.168, 8.371, 5.147], [1.015, 1.732, 9.264], [2.717, 9.053, 12.914], [10.499, 8.065, 9.595], [4.19, 2.051, 7.699], [7.878, 3.098, 5.682], [6.757, 4.153, 17.314], [8.204, 0.366, 14.36], [1.279, 3.327, 19.409], [4.091, 6.921, 12.379], [0.737, 4.333, 23.852], [3.906, 3.185, 19.829], [4.239, 4.334, 23.852], [0.738, 9.583, 23.853], [9.49, 1.924, 21.843], [4.123, 0.516, 20.231], [2.358, 2.366, 15.859], [7.739, 9.582, 23.852], [9.722, 7.23, 19.599], [6.21, 6.783, 19.654], [7.08, 9.728, 18.452], [4.24, 9.582, 23.852], [8.959, 1.304, 15.992], [5.989, 9.9, 22.033], [5.987, 1.926, 21.843], [9.49, 9.899, 22.032], [9.476, 6.14, 14.196], [5.298, 8.558, 19.223], [1.386, 6.641, 16.737], [2.488, 8.432, 23.423], [4.235, 7.142, 23.79], [5.558, 7.408, 15.122], [9.49, 3.182, 23.425], [2.293, 0.269, 18.364], [4.239, 5.767, 22.322], [7.741, 4.333, 23.853], [7.741, 7.141, 23.793], [4.24, 1.892, 23.799], [2.647, 4.851, 19.623], [2.488, 4.651, 22.034], [6.69, 8.636, 16.775], [0.837, 4.936, 15.759], [9.49, 4.646, 22.03], [5.989, 3.182, 23.426], [9.49, 8.431, 23.424], [7.898, 8.142, 19.429], [0.739, 7.14, 23.796], [4.24, 0.52, 22.327], [2.483, 7.178, 21.839], [4.247, 6.054, 20.207], [0.74, 1.892, 23.798], [2.568, 5.5, 17.853], [9.282, 4.642, 15.503], [2.488, 4.16, 14.805], [2.491, 1.93, 21.844], [9.654, 2.836, 14.975], [0.188, 0.082, 18.355], [2.489, 3.184, 23.427], [0.536, 8.771, 19.352], [10.206, 6.771, 17.72], [2.456, 1.737, 19.782], [5.99, 4.65, 22.034], [5.99, 7.175, 21.841], [5.705, 1.924, 19.501], [9.734, 1.9, 18.109], [0.669, 0.805, 20.238], [5.072, 3.051, 17.57], [7.74, 0.517, 22.325], [0.738, 5.769, 22.323], [6.084, 5.847, 17.982], [8.83, 4.406, 17.478], [7.739, 1.891, 23.795], [0.74, 0.519, 22.326], [2.786, 8.15, 17.293], [7.741, 5.766, 22.323], [9.492, 7.175, 21.841], [5.989, 8.432, 23.422], [2.49, 9.903, 22.035], [3.13, 8.842, 19.362], [0.647, 0.611, 16.263], [7.206, 2.181, 16.292], [1.916, 1.048, 15.923], [7.279, 0.583, 20.004], [0.69, 5.771, 20.195], [5.564, 10.251, 14.527], [3.446, 8.543, 14.939], [6.654, 8.136, 15.569], [4.506, 3.69, 14.634], [2.953, 0.163, 15.637], [7.174, 3.262, 19.203], [5.582, 0.571, 17.938], [5.543, 5.619, 13.789], [10.062, 8.006, 13.548], [4.933, 1.64, 15.899], [3.178, 6.068, 14.936], [2.002, 3.75, 12.927], [8.018, 5.751, 20.196], [8.858, 10.143, 17.476], [7.158, 4.872, 15.362], [9.432, 3.512, 19.536], [1.111, 7.999, 15.128]]}, "structure_after_r2SCAN": {"cell_angstrom": [10.5, 10.5, 29.0], "elements": "Si O Si O O O O O O Si O O O O Si Si O Si O Si O O O O Si O Si Si O O Si O O Si Si Si O O O Si O Si O O O Si Si Si Si O O O O O O O O O O O Si Si O O Si O O Si O O O O Hf O O O O O O O O O O O Hf Hf Hf O Hf O O O O O Hf Hf O O Hf O Hf O O O Hf O O O O Hf Hf O O Hf O O O O Hf Hf O O Hf Hf O O Hf O O Hf O O O Hf Hf O O O Hf O Hf O Hf O Th O O B O O O Th B O O O O Th Th Th O O O O O Th O", "tags": "11101010110010101110000110000110000010011010110111100110111000100001110011112122211211121222111221212222121122212221211121121112211112211221222211111111111111111111111", "positions_angstrom": [[6.231, 9.8, 10.656], [-0.047, 0.901, 10.078], [2.912, 7.873, 11.656], [9.895, 1.526, 6.076], [6.197, 2.357, 12.079], [2.95, 8.216, 5.353], [6.662, 9.682, 12.198], [3.954, 6.67, 8.778], [8.835, 1.934, 11.826], [10.087, 0.914, 11.66], [7.539, 0.433, 5.307], [5.524, 9.154, 5.278], [1.34, 7.276, 11.682], [8.316, 4.594, 7.719], [6.826, 10.075, 13.76], [4.426, 3.384, 8.601], [3.562, 1.884, 12.27], [7.239, 4.394, 8.888], [1.897, 2.573, 10.355], [0.412, 2.685, 6.618], [1.203, 8.597, 7.265], [1.874, 0.763, 8.243], [1.94, 2.366, 6.202], [7.337, 5.695, 9.842], [8.095, 5.84, 11.271], [10.326, 4.081, 6.053], [7.068, 9.426, 5.748], [8.041, 10.284, 8.348], [0.317, 2.795, 8.247], [5.614, 8.528, 9.872], [2.047, 2.501, 11.985], [9.375, 7.399, 7.299], [2.1, 6.208, 6.848], [9.219, 7.242, 5.681], [4.06, 9.236, 6.008], [2.875, 1.327, 7.053], [0.874, 1.495, 12.485], [3.12, 4.274, 8.273], [8.546, 5.795, 5.356], [7.63, 2.899, 11.456], [7.358, 6.902, 12.192], [1.636, 7.568, 6.075], [7.371, 8.647, 14.487], [5.764, 4.244, 8.248], [7.539, 3.107, 9.852], [4.84, 1.905, 11.271], [8.265, 1.59, 6.184], [4.234, 8.234, 9.055], [0.497, 6.755, 10.391], [4.573, 3.046, 10.168], [7.597, 10.197, 9.876], [0.289, 7.352, 5.148], [3.415, 0.221, 6.009], [9.688, 6.019, 10.998], [3.07, 8.576, 10.158], [9.588, 9.929, 8.012], [7.78, 4.41, 12.074], [5.124, 0.491, 10.549], [9.79, 9.92, 12.091], [7.849, 1.303, 7.763], [10.303, 8.498, 8.062], [2.657, 5.803, 8.322], [1.443, 5.896, 9.411], [7.112, 9.356, 7.38], [8.732, 4.411, 6.175], [4.313, 8.902, 7.559], [8.168, 8.371, 5.147], [1.024, 1.748, 9.25], [2.936, 8.996, 12.788], [10.46, 8.05, 9.591], [4.19, 2.051, 7.699], [7.878, 3.098, 5.682], [6.483, 4.464, 16.977], [8.067, 0.511, 14.131], [0.922, 3.661, 19.027], [3.99, 6.713, 11.992], [0.379, 4.724, 23.451], [3.547, 3.519, 19.451], [3.88, 4.724, 23.451], [0.38, 9.973, 23.452], [9.132, 2.314, 21.442], [3.785, 0.882, 19.85], [2.111, 2.661, 15.623], [7.38, 9.972, 23.451], [9.357, 7.517, 19.174], [5.855, 7.117, 19.245], [6.731, 10.041, 18.098], [3.882, 9.972, 23.451], [8.687, 1.61, 15.72], [5.631, 10.29, 21.632], [5.629, 2.316, 21.442], [9.132, 10.289, 21.631], [9.388, 6.257, 13.838], [4.948, 8.913, 18.923], [1.087, 6.866, 16.401], [2.13, 8.822, 23.022], [3.877, 7.532, 23.389], [5.32, 7.528, 14.706], [9.131, 3.573, 23.024], [1.929, 0.527, 18.052], [3.881, 6.157, 21.921], [7.383, 4.723, 23.452], [7.383, 7.531, 23.392], [3.882, 2.282, 23.398], [2.312, 5.161, 19.23], [2.13, 5.041, 21.633], [6.13, 8.8, 16.537], [0.558, 5.11, 15.521], [9.132, 5.037, 21.629], [5.631, 3.572, 23.025], [9.132, 8.821, 23.022], [7.536, 8.449, 19.038], [0.381, 7.531, 23.395], [3.882, 0.91, 21.926], [2.125, 7.568, 21.438], [3.862, 6.45, 19.802], [0.382, 2.282, 23.397], [2.298, 5.638, 17.424], [9.071, 4.851, 15.196], [2.307, 4.489, 14.632], [2.132, 2.32, 21.443], [9.377, 3.065, 14.607], [-0.155, 0.336, 18.001], [2.131, 3.574, 23.026], [0.132, 9.075, 19.031], [9.838, 7.066, 17.298], [2.092, 2.069, 19.378], [5.632, 5.04, 21.633], [5.632, 7.565, 21.44], [5.346, 2.256, 19.096], [9.34, 2.126, 17.747], [0.295, 1.175, 19.851], [4.803, 3.346, 17.25], [7.382, 0.907, 21.924], [0.38, 6.159, 21.922], [5.747, 6.153, 17.589], [8.545, 4.655, 17.17], [7.381, 2.281, 23.394], [0.382, 0.91, 21.925], [2.456, 8.323, 17.138], [7.383, 6.156, 21.922], [9.134, 7.565, 21.44], [5.631, 8.822, 23.021], [2.132, 10.293, 21.634], [2.776, 9.114, 19.15], [0.362, 0.928, 15.948], [6.914, 2.503, 15.902], [1.649, 1.346, 15.638], [6.947, 0.926, 19.616], [0.382, 6.152, 19.791], [5.395, 10.495, 14.374], [3.247, 8.755, 14.924], [6.302, 8.257, 15.348], [4.334, 4.064, 14.414], [2.663, 0.454, 15.331], [6.845, 3.581, 18.859], [5.244, 0.868, 17.537], [5.574, 5.745, 13.346], [9.651, 8.276, 13.503], [4.675, 1.935, 15.539], [2.719, 6.453, 14.811], [1.926, 3.899, 12.774], [7.653, 6.083, 19.806], [8.498, 10.366, 17.085], [6.983, 5.185, 15.038], [9.088, 3.735, 19.218], [0.817, 8.333, 14.94]]}, "run_times": ["melt and quench of 2 cells with the learned potential PET-MAD, 64 runs (167 atoms): 2,367 to 5,486 s each on 4 vCPUs (AMD EPYC, Intel Xeon).", "r²SCAN relaxation, 128 runs (167 atoms): 151 to 1,305 s each on 16 vCPUs (AMD EPYC, Intel Xeon).", "HSE06 single point, 4 runs (167 atoms): 779 to 1,494 s each on 16 vCPUs (AMD EPYC, Intel Xeon)."]}